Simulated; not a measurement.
{"step": "CH3C(NH)NH2* → CH3C(N)NH2* + H*", "face": "CoAl(110)", "about": "Part of a network of reactions for the thermal atomic layer deposition of CoAl on itself. The slab was cut from the crystal at rev-vdW-DF2's lattice (a = 2.839 Å), and is 6.2 Å thick, with its lowest 50% of atoms held and Al and Co outermost. It's the face that NiAl and RhAl have lowest in rev-vdW-DF2, and its surface energy is 5% above that of CoAl's own lowest, (210), at the middle of the film's range of chemical potentials. In rev-vdW-DF2's tests of this slab with Cl, CO and an adatom, a finer k-mesh than the energies' moved an energy of adsorption by up to 0.02 eV (0.8%), a wider cell (where the site was the same) by 0.006 eV (0.3%), and more held layers by 0.04 eV (1.9%), where the percentages are of those energies' mean size. The clean slab has no moment in rev-vdW-DF2, but r²SCAN+rVV10 has a magnetic state that is 41 meV an atom lower, which isn't used.", "method": "Plane-wave PAW DFT in our DFT code. rev-vdW-DF2 made the structures and vibrations, from starts that learned potentials proposed, and r²SCAN+rVV10, optB88-vdW and RPBE are single points on those structures. optB88-vdW is close kin to rev-vdW-DF2, so their agreement shows little, and RPBE has no dispersion, so it binds large fragments too weakly. A star marks what is adsorbed. Each fragment is alone in its cell on a clean face, where a film that grows is crowded and rough. Energies are electronic, with no zero-point energy unless they say so. The slab is Al32Co32, with its lowest 32 atoms held, in a cell of 0.91 nm² by 25 Å, with a dipole correction. Its k-mesh is 2×2 shifted for structures and 3×3 shifted for energies, which are extrapolated from a Gaussian smearing of 0.2 eV. Each energy had a search for lower electronic states. rev-vdW-DF2's also tested for a magnet, and the other methods have spin only where it found one. Wavenumbers are with the slab held still, so by the reduced mass the stretch of a bond to one of its atoms is too low, by up to about half where that atom is much the lighter. Reactants and products are each at their lowest found, and apart, from runs that aren't among those timed here. Free molecules and solids were relaxed in rev-vdW-DF2 too, in cells and meshes of their own, and each method has one cutoff for them and the slab. Atoms count as bonded within 1.22 times the sum of their covalent radii plus 0.1 Å, and hollows of different stacking aren't told apart.", "search": "The learned potential PET-MAD began 18 scans and 40 guesses with the bonds half made, and refined the lowest, which it also tried at 24 other places. Another learned potential climbed from 32 copies of the lowest tops. DFT tried 2 of the lowest paths, and a lower one may exist. Moves between sites and conformers are taken to be faster than the step. One calculator jumped between all these structures, which is the likely cause of any warning on its trajectory's energy.", "known_errors": ["Against 15 barriers of small molecules on Ru, Rh, Ir and NiAl, derived from measurements (three are those of functionals that match molecular beams, one of them RPBE), the mean absolute error was 0.41 eV (46% of the mean size) in rev-vdW-DF2, 0.50 (55%) in r²SCAN+rVV10, 0.35 (39%) in optB88-vdW and 0.16 (18%) in RPBE. On average rev-vdW-DF2 put the 7 from the gas 0.56 eV (77%) too low, the 5 splittings on the surface 0.29 eV (31%) too low and the 3 recombinations 0.28 eV (22%) too high. In rev-vdW-DF2, 29 differences between them of over 0.2 eV (0.87 on average) were 58% off, and 86% had the right sign. So rev-vdW-DF2 missed our pass mark (0.2 eV and 25%, with differences under 50% off and 85% right in sign). RPBE met it. Trends between faces are barely tested. No measured case had a halogen, a precursor or a large ligand, or was on Mo or a silicide.", "A random 162 steps were searched again on PET-MAD alone, about three times as hard and from another seed. In rev-vdW-DF2 its top was over 0.1 eV lower (about 14% of a typical barrier) in 24, and that much higher in 11. Only 10 of the lower ones were converged saddles that lead to the products, and those were at most 0.5 eV lower.", "As a test of the program alone, VASP made r²SCAN+rVV10 single points on the same structures for 1099 steps of smaller fragments without spin. Its barriers differed from our DFT code's by a mean 0.004 eV (0.6% of their mean size), and by at most 0.03."], "outcome": "The top is a saddle that was converged on DFT's forces, with a negative curvature along its mode. DFT relaxations from its two sides gave the structures before and after it. Those could stop at 0.05 eV/Å, so either may be a shelf and no true minimum.", "top_above_the_reactants_eV": {"rev-vdW-DF2": 0.48, "r²SCAN+rVV10": 0.6, "optB88-vdW": 0.49, "RPBE": 0.56, "range": "0.12 eV, 23% of their mean size (0.12 eV without RPBE)"}, "top_above_the_free_molecule_eV": {"rev-vdW-DF2": -1.31, "r²SCAN+rVV10": -1.53, "optB88-vdW": -1.22, "RPBE": 0.02, "range": "1.55 eV, 152% of their mean size (0.31 eV without RPBE)", "signs": "too near zero to tell"}, "reaction_energy_eV": {"rev-vdW-DF2": -0.87, "r²SCAN+rVV10": -0.82, "optB88-vdW": -0.89, "RPBE": -0.81, "range": "0.08 eV, 9% of their mean size (0.07 eV without RPBE)", "signs": "agree"}, "rates": {"about": "By transition-state theory, at kT/h over the highest in free energy of the top and the two sides, with no tunnelling, diffusion or count of equivalent paths. Where two fragments meet, a constant is per site, and is to be multiplied by both coverages. The adsorbate's atoms vibrate harmonically on a rigid slab, with imaginary modes and those under 50 cm⁻¹ raised to that, which understates the entropy of what is loosely bound.", "°C": [200, 300, 400], "forward": {"rev-vdW-DF2_zero_point_change_to_the_top_eV": -0.19, "rev-vdW-DF2_prefactor_over_the_top_at_300_°C_per_s": "1.0e+13", "log10_rate_constant_per_s": {"rev-vdW-DF2": [9.8, 10.4, 10.9], "r²SCAN+rVV10": [8.5, 9.3, 9.9], "optB88-vdW": [9.7, 10.3, 10.8], "RPBE": [8.9, 9.7, 10.2], "range": [1.3, 1.1, 1.0], "range_without_RPBE": [1.3, 1.1, 1.0]}}, "backward": {"rev-vdW-DF2_zero_point_change_to_the_top_eV": -0.02, "rev-vdW-DF2_prefactor_over_the_top_at_300_°C_per_s": "7.1e+12", "log10_rate_constant_per_s": {"rev-vdW-DF2": [-1.4, 1.1, 2.9], "r²SCAN+rVV10": [-2.2, 0.5, 2.3], "optB88-vdW": [-1.7, 0.9, 2.7], "RPBE": [-1.6, 0.9, 2.7], "range": [0.8, 0.6, 0.6], "range_without_RPBE": [0.8, 0.6, 0.6]}}, "from_the_gas": {"about": "Of an ideal gas that is trapped at every collision, and then either leaves or takes this step, on 15 sites a nm².", "collisions_per_site_and_s_at_10_Pa": [11000.0, 9600.0, 8900.0], "log10_chance_per_collision": {"rev-vdW-DF2": [0.0, 0.0, 0.0], "r²SCAN+rVV10": [0.0, 0.0, 0.0], "optB88-vdW": [0.0, 0.0, 0.0], "RPBE": [-5.3, -5.4, -5.4], "range": [5.3, 5.4, 5.4], "range_without_RPBE": [0.0, 0.0, 0.0]}}}, "in_rev-vdW-DF2": {"apart": {"CH3C(NH)NH2*": "C to 1 Co; N to 1 Al and 1 Co; N to 1 Co", "CH3C(N)NH2*": "C to 1 Co; N to 1 Al and 2 Co; N to 1 Al", "H*": "H to 2 Co"}, "along_the_path": {"before": {"eV_against_the_top_on_the_structures_mesh": -0.13, "parting_N6–H7_Å": 1.08, "bonded": "C to 1 Co; N to 1 Al and 2 Co; N to 1 Al"}, "top": {"eV_against_the_top_on_the_structures_mesh": 0.0, "parting_N6–H7_Å": 1.35, "bonded": "C to 1 Co; N to 1 Al and 2 Co; H to 1 Co; N to 1 Al"}, "after": {"eV_against_the_top_on_the_structures_mesh": -1.21, "parting_N6–H7_Å": 2.9, "bonded": "C to 1 Co; N to 1 Al and 2 Co; H to 2 Co; N to 1 Al"}}, "at_the_top": {"bonds_to_the_slab_Å": {"C5–Co(s)": [2.0], "N6–Al(s)": [1.92], "N6–Co(s)": [1.98, 2.0], "H7–Co(s)": [1.57], "N8–Al(s)": [2.09]}, "own_bonds_Å": {"C1–C5": 1.51, "C5–N6": 1.4, "N6–H7": 1.35, "C5–N8": 1.48}, "bader_charge_e": -1.04, "bader_charges_e": {"C1": 0.03, "C5": 0.54, "N6": -1.3, "N8": -1.16}, "work_function_eV": {"clean": 5.0, "with_it": 3.82}, "d_band_centre_of_the_bonded_atoms_when_clean_eV": -0.72, "largest_move_of_a_slab_atom_Å": 0.22, "wavenumbers_cm-1": "975i 130 139 200 240 290 340 369 474 491 554 560 664 798 951 992 1014 1105 1147 1271 1356 1420 1424 1544 1703 2894 2988 3024 3240 3372", "structure_Å": "C1 0.00 0.00 2.97; H2 -1.01 0.36 2.74; H3 -0.06 -1.08 3.15; H4 0.35 0.50 3.90; C5 0.94 0.30 1.83; N6 0.80 1.52 1.16; H7 1.83 2.36 1.39; N8 2.36 -0.03 2.10; H9 2.43 -0.97 2.51; H10 2.80 0.64 2.75; Co(s) 0.51 -0.01 -0.10; Al(s) -0.53 2.36 0.06; Co(s) 2.13 2.20 -0.14; Al(s) 3.06 -0.13 0.13"}}, "notes": ["No barrier was sought between the gas and its adsorbed state."], "run_times": ["a search for a fragment's poses with the learned potential PET-MAD (74 atoms): 297 s on 16 vCPUs (AMD EPYC).", "a search for a step's saddles with the learned potential PET-MAD (74 atoms): 640 s on 16 vCPUs (AMD EPYC).", "rev-vdW-DF2 search for a saddle and its ends in our DFT code, with the learned potential PET-MAD choosing the steps (74 atoms): 385 s on 16 vCPUs (AMD EPYC).", "rev-vdW-DF2 relaxation of a slab in our DFT code (64 atoms): 17 s on 16 vCPUs (AMD EPYC).", "rev-vdW-DF2 single point on a slab in our DFT code, with a search for lower electronic states, 3 runs (64 to 74 atoms): 11 to 1,170 s each on 16 vCPUs (AMD EPYC, Intel Xeon).", "r²SCAN+rVV10 single point on a slab in our DFT code, with a search for lower electronic states, 2 runs (64 to 74 atoms): 66 to 179 s each on 16 vCPUs (AMD EPYC, Intel Xeon).", "optB88-vdW single point on a slab in our DFT code, with a search for lower electronic states, 2 runs (64 to 74 atoms): 23 to 56 s each on 16 vCPUs (AMD EPYC, Intel Xeon).", "RPBE single point on a slab in our DFT code, with a search for lower electronic states, 2 runs (64 to 74 atoms): 18 to 27 s each on 16 vCPUs (AMD EPYC).", "searches for saddles and their ends with a learned potential, and not DFT (74 atoms): 21 s on one shared H100.", "rev-vdW-DF2 force constants of an adsorbate by finite differences in our DFT code, 2 runs (74 atoms): 252 to 312 s each on 16 vCPUs (AMD EPYC)."]}